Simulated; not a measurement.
{"formula": "YGa6", "space_group": "P4/nbm", "property": "surface energy and work function", "of": {"face": "(1 0 0)", "termination": "half a plane of YGa2, with 2 Ga at 1.10 Å beneath it as cut"}, "method": {"name": "r²SCAN on a slab", "program": "dft", "known_error": "In our r²SCAN tests, work functions were 0.2 eV too low on average and up to 0.7 (37 faces of 16 crystals), and five elements' mean surface energies within 21% of measurement; compounds' are untested."}, "notes": ["The surface stress is rough: in our test on one face of a metal, it went from 0.8 to 1.9 N/m with the mesh and the thickness.", "The cut leaves half of one plane on each side, and a face that ends in a whole plane can have very different values.", "The cut breaks 26.9 Ga–Ga (2.59 to 3.15 Å) and 13.5 Y–Ga (3.05 to 3.21 Å) bonds per nm², for the two new faces together.", "The slab is bare and stoichiometric. A learned potential (PET-OMat) chose its cut and starting positions, from which r²SCAN relaxed it, with its middle held. A reconstruction may have been missed, and no other thickness was tried."], "caution": "Some of these results are doubtful; see the notes after them.", "values": {"surface_energy_J_per_m2": 0.8, "work_function_eV": 4.08, "tensile_surface_stress_averaged_over_directions_N_per_m": 0.3, "outer_atoms_move_out_from_slab_middle_A": {"Y": -0.24, "Ga": -0.03}}, "structure": {"origin_choice": 2, "cell": {"a": 5.933, "c": 7.505}, "sites": [["Y", "2c", 0.75, 0.25, 0], ["Ga", "4g", 0.25, 0.25, 0.1616], ["Ga", "8m", 0.064, 0.936, 0.3499]], "relaxed_in": "r²SCAN", "starting_structure": "a measured one from the Crystallography Open Database", "slab": {"atoms": 56, "thickness_A": 11.9, "surface_cell": {"a": 5.93, "b": 15.01, "gamma": 90.0}}}, "ground_state": {"method": "r²SCAN", "program": "dft", "energy_above_hull_meV_per_atom": 0, "magnetic_order": "none"}, "notes_on_the_results": {"notes": ["Relaxing moves Ga atoms by up to 1.1 Å, so the values are of a face that has rearranged, and may no longer end as it was cut.", "Another cut of this face gives 0.85 J/m², as the mean of its two sides."]}, "run_times": {"this_property": ["The learned potential PET-OMat, first guess at the structure, which DFT may not use (14 atoms): 7 s on 4 vCPUs (AMD EPYC).", "The learned potential PET-OMat, screening and relaxations of candidate slabs, 3 runs (at most 112 atoms): from 2.2 min (1 face) to 22 min (12 faces) on 16 vCPUs, summing to 28 min.", "r²SCAN relaxation in a fixed cell, 2 runs (56 atoms, 21 k-points, cell with vacuum): 55 s (6 steps) and 2.0 min (9 steps) on 16 vCPUs (AMD EPYC).", "r²SCAN single point, 2 runs (56 atoms, 40 k-points, cell with vacuum): 5 to 6 s each on one H100 GPU.", "r²SCAN single point, 2 runs: 90 s (14 atoms, 960 k-points) and 7.7 min (28 atoms, 440 k-points) on 4 vCPUs (AMD EPYC).", "r²SCAN relaxation in a fixed cell, 4 runs (cell with vacuum): from 27 s (28 atoms, 49 k-points, 6 steps) to 77 s (56 atoms, 21 k-points, 5 steps) on 16 vCPUs (AMD EPYC), summing to 3.0 min.", "r²SCAN single point, 6 runs: from 12 s (14 atoms, 900 k-points) to 1.8 min (56 atoms, 40 k-points, cell with vacuum) on 16 vCPUs (AMD EPYC), summing to 4.0 min.", "Together these used 11 vCPU-hours and 10 s of an H100.", "These runs were for 6 cuts of its faces together."]}}